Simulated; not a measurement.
{"material": "bilayer PtTe", "family": "van der Waals bilayers", "design": {"layer": "PtTe"}, "joint": "bilayer PtTe", "method": "Two layers in vacuum, at 0 K, with their atoms and lattice relaxed in r²SCAN+rVV10 (PAW, 500 eV, and 700 eV for the lattice). They are also pressed up to 1.2 Å closer and relaxed again, and the lower minimum is kept. Stiffnesses are those between the layers' centres of mass, with each plane of atoms free to move as a whole, and that for shear is the mean of two directions. The parted layers keep the joint's lattice. Where a crystal has two unlike gaps that alternate, only one is calculated. Band gaps are found on a k-mesh, where any spin–orbit shift is r²SCAN's, and any shift to HSE06 is interpolated from a mesh that may be coarser. Energies and forces have no spin–orbit coupling or dipole correction. No other stacking, magnetic order or charge-density wave is sought.", "check_against_measurements": {"summary": "Against the shear modes of few-layer graphene, hBN and 18 stacks of chalcogenides, measured by Raman scattering or pump and probe, the mean shear stiffness was 38% off in a change between two of them, and it met the check's bar only without Bi₂Te₃ (Zhao et al., 2014), which had been set aside beforehand. It was too low in every case, and by 26 to 62% in the tellurides, among them MnBi₂Te₄ (Bartram et al., 2022), the only magnet or ternary, and one crystal's softer direction was threefold off (Froehlicher et al., 2017). Against breathing modes the normal stiffness was too low in 17 of 20 crystals, and most of its error is from Bi₂Te₃ and MnBi₂Te₄, whose measurements others contradict. The gap was 0.15 Å wider on average than 26 bulk crystals' (Crystallography Open Database), or 0.08 Å without the four whose outermost atoms are pnictogens. The work of separation missed its bar, and at 0.19 J/m² off in a change did no better than predicting none.", "properties": {"shear stiffness": {"bar": "met", "least_change_taken_as_resolved": "40%"}, "normal stiffness": {"bar": "missed, with an error in a change of 76% on all 20 crystals, against a bar of 28%, and 104% for predicting no change", "least_change_taken_as_resolved": "80%"}, "gap between the layers": {"bar": "missed, with an error in a change of 0.33 Å, against a bar of 0.15, and 0.64 for predicting no change", "least_change_taken_as_resolved": "0.35 Å"}}, "failed": {"work of separation": "an error in a change of 0.19 J/m², against a bar of 0.10 and 0.19 for predicting no change"}}, "start": "The layers began as they lie in a library's structure of the crystal, which a learned potential had relaxed. Their gap began at 2.94 Å. Once relaxed, they were pressed 1.1 Å closer and relaxed again, which led to the same energy, within 0.002 J/m².", "spins": "The calculation has no spin polarisation.", "k_mesh": [16, 16], "values": {"normal_stiffness_GPa_per_nm": 107.5, "breathing_mode_per_cm": 27.5, "breathing_mode_share_of_rigid_motion": 0.99, "shear_stiffness_GPa_per_nm": 42.8, "shear_modes_per_cm": [17.4, 17.4], "gap_between_outermost_nuclei_angstrom": 2.743, "nearest_atoms": "Te–Te", "nearest_distance_angstrom": 3.56, "work_of_separation_J_per_m2": 0.709, "rigid_pull_angstrom_and_J_per_m2": [[-0.354, 0.1161], [-0.174, 0.0227], [0.006, 0.0], [0.186, 0.0184], [0.366, 0.0618], [0.546, 0.1184], [0.726, 0.1796], [0.906, 0.2403], [1.086, 0.2976]], "one_layer_as_it_lies_in_the_joint": {"method": "r²SCAN+rVV10 without spin–orbit coupling", "band_gap_eV": 0}, "bilayer": {"method": "r²SCAN+rVV10 without spin–orbit coupling", "band_gap_eV": 0}}, "structure_before_relaxing": {"lattice_angstrom": [[4.0089, 0.0, 0.0], [-2.0045, 3.4718, 0.0], [0.0, 0.0, 25.92]], "symbols": ["Te", "Pt", "Pt", "Te", "Te", "Pt", "Pt", "Te"], "positions_angstrom": [[0.0, 0.0, 11.49], [0.0, 2.315, 10.245], [2.004, 1.157, 8.761], [0.0, 0.0, 7.517], [2.004, 1.157, 18.403], [0.0, 0.0, 17.159], [0.0, 2.315, 15.675], [2.004, 1.157, 14.43]], "layer": [0, 0, 0, 0, 1, 1, 1, 1]}, "structure": {"lattice_angstrom": [[3.9431, 0.0, 0.0], [-1.9715, 3.4148, 0.0], [0.0, 0.0, 25.92]], "symbols": ["Te", "Pt", "Pt", "Te", "Te", "Pt", "Pt", "Te"], "positions_angstrom": [[0.0, 0.0, 11.585], [0.0, 2.277, 10.321], [1.972, 1.138, 8.838], [0.0, 0.0, 7.586], [1.972, 1.138, 18.328], [0.0, 0.0, 17.076], [0.0, 2.277, 15.593], [1.972, 1.138, 14.329]], "layer": [0, 0, 0, 0, 1, 1, 1, 1]}, "run_times": ["r²SCAN+rVV10 relaxation of the lattice in the DFT code, 2 runs (8 atoms): 105 to 146 s each on 16 vCPUs (Intel Xeon).", "r²SCAN+rVV10 relaxation (8 atoms): 8 s on 16 vCPUs (AMD EPYC).", "r²SCAN+rVV10 relaxation, 2 runs (4 atoms): 98 to 99 s each on 4 vCPUs (AMD EPYC).", "r²SCAN+rVV10 single points, 6 runs (8 atoms): 129 to 486 s each on 16 vCPUs (AMD EPYC, Intel Xeon).", "r²SCAN+rVV10 band edges, 2 runs (4 to 8 atoms): 4 to 11 s each on 16 vCPUs (AMD EPYC, Intel Xeon)."]}